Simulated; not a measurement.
{"formula": "Sr2Sn3O8", "space_group": "C2/m", "property": "band gap under pressure", "method": {"name": "r²SCAN, from cells of slightly less and more volume with the shape and atoms relaxed, at 0 K", "program": "dft", "known_error": "In our tests of r²SCAN on nine mostly stiff crystals without moments, the gap's dE/d ln V was on average 1.0 eV from the measured one and its dE/dP 7 meV per GPa, though a soft crystal's error per GPa can be many times that."}, "notes": ["The slopes leave out spin–orbit coupling, which can change them.", "The remaining notes are on the crystal's structure and ground state.", "The gap in r²SCAN is typically 20 to 30% too narrow, by our tests."], "structure": {"cell": {"a": 11.925, "b": 6.432, "c": 5.405, "beta": 110.43}, "sites": [["Sr", "4i", 0.2804, 0, 0.8384], ["Sn", "2a", 0, 0, 0], ["Sn", "4h", 0, 0.2609, 0.5], ["O", "4i", 0.0965, 0, 0.4083], ["O", "4i", 0.3932, 0, 0.5375], ["O", "8j", 0.1012, 0.2183, 0.8915]], "relaxed_in": "r²SCAN", "starting_structure": "a guess, made by putting other elements into a structure that a learned potential had relaxed, and scaling its cell"}, "values": {"gap_slope_with_pressure_meV_per_GPa": 46.6, "gap_slope_with_log_volume_eV": -5.22, "least_direct_gap_slope_with_log_volume_eV": -6.12, "hydrostatic_bulk_modulus_GPa": 112}, "ground_state": {"method": "r²SCAN", "program": "dft", "energy_above_hull_meV_per_atom": 20, "band_gap_eV": 3.07, "band_gap_with_spin_orbit_eV": 3.07, "magnetic_order": "none"}, "notes_on_the_results": {"notes": ["With 2% less and more volume (steps of 0.02 in ln V), and the shape and atoms relaxed, the pressure changes by +2.34 and −2.14 GPa, which is a bulk modulus of 112 GPa. Each 1% of volume changes a by 0.48%, b by 0.28% and c by 0.24%, and the angles too.", "The r²SCAN gap changes by +104 meV when squeezed and by −105 meV when stretched, so dE/d ln V is −5.22 eV and dE/dP is 46.6 meV per GPa.", "The least direct gap changes by +123 meV when squeezed and by −122 meV when stretched, so its dE/d ln V is −6.12 eV and its dE/dP is 54.6 meV per GPa."]}, "run_times": {"this_property": ["r²SCAN relaxation in a fixed cell, 7 runs (13 atoms, 216 k-points): from 10 s (1 step) to 19 s (5 steps) on 16 vCPUs, summing to 1.7 min.", "r²SCAN single point with band energies, 3 runs (13 atoms, 48 k-points): from 11 s (bands at 66 k-points) to 14 s (bands at 61 k-points) on 4 vCPUs (AMD EPYC), summing to 37 s.", "Together these used 29 vCPU-minutes."]}}